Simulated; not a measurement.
{"formula": "Rb14Ba2O9", "space_group": "P-3", "property": "effective masses", "method": {"name": "r²SCAN+rVV10 without spin–orbit coupling or phonons, as the bare bands' conductivity masses, averaged over each edge's carriers at 300 K", "program": "The DFT code and BoltzTraP2 26.3.1", "known_error": "We have no test on bands as narrow as its holes', whose masses depend strongly on the functional, and whose real carriers often hop as small polarons, while in our tests the electrons' masses of 12 semiconductors were 8% off HSE06's."}, "notes": ["A carrier's mass is the harmonic mean over directions.", "The distance to the next band is the least at one k-point, among the states within 0.1 eV of the edge.", "The remaining notes are on the crystal's structure and ground state.", "The gap in r²SCAN+rVV10 is typically 20 to 30% too narrow, by our tests."], "values": {"electron_mass_mₑ": 0.43, "electron_masses_by_direction_mₑ": {"in the ab plane": 0.42, "along c": 0.43}, "electron_density_of_states_mass_mₑ": 0.42, "effective_density_of_conduction_states_at_300_K_per_cm3": 6.8e+18, "conduction_bottom_at": "Γ", "distance_to_the_next_conduction_band_eV": 0.99, "hole_mass_mₑ": 18, "hole_masses_by_direction_mₑ": {"in the ab plane": 14, "along c": 40}, "hole_density_of_states_mass_mₑ": 17, "effective_density_of_valence_states_at_300_K_per_cm3": 1.8e+21, "valence_top_at": "M", "distance_to_the_next_valence_band_eV": 0.0}, "structure": {"cell": {"a": 8.113, "c": 11.321}, "sites": [["Rb", "2c", 0, 0, 0.257], ["Rb", "6g", 0.0461, 0.3599, 0.0918], ["Rb", "6g", 0.075, 0.694, 0.4105], ["Ba", "2d", "1/3", "2/3", 0.7387], ["O", "1a", 0, 0, 0], ["O", "2d", "1/3", "2/3", 0.9645], ["O", "6g", 0.0611, 0.7067, 0.6595]], "relaxed_in": "r²SCAN+rVV10", "starting_structure": "a calculated one from the Alexandria database"}, "ground_state": {"method": "r²SCAN+rVV10", "program": "dft", "energy_above_hull_meV_per_atom": 9, "magnetic_order": "none"}, "run_times": {"this_property": ["r²SCAN+rVV10 single point with band energies, 6 runs (25 atoms, 18 k-points): from 25 s (bands at 143 k-points) to 72 s (bands at 320 k-points) on 16 vCPUs (Intel Xeon), summing to 4.0 min.", "BoltzTraP2, band interpolation and Boltzmann transport (25 atoms, 16 bands, 287 irreducible k-points): 7 s on 4 vCPUs (AMD EPYC).", "Together these used 65 vCPU-minutes."]}}